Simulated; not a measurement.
{"formula": "Sn2OF5", "space_group": "C2/m", "property": "spin–orbit splittings at the band edges", "method": {"name": "r²SCAN with spin–orbit coupling", "program": "dft", "known_error": "In our tests on 11 semiconductors with no atom heavier than tellurium, r²SCAN's split-off energies were typically 5% under the measured ones (in Carrier and Wei, arXiv:cond-mat/0403409), while its gaps are usually too narrow, and its spin splittings have had only one test against measurement (Sakano et al., arXiv:1205.3005)."}, "notes": ["The bands, and so the gap, were made self-consistent with spin–orbit coupling, with no atom moved.", "The crystal has an inversion, which with time reversal keeps every level twofold, so no band's spins are split.", "Coordinates of k are in the reciprocal axes of the conventional cell.", "The remaining notes are on the crystal's structure and ground state.", "The gap of a halide in r²SCAN is typically 25 to 35% too narrow, by our tests."], "values": {"r²SCAN_gap_without_the_coupling_eV": 2.54, "r²SCAN_gap_with_the_coupling_eV": 2.54, "valence_top_at": "near k = (0.01, 0.59, −0.5)", "conduction_bottom_at": "zone-boundary point k = (0, 0, 0.5)", "valence_spin_splitting_meV": 0, "valence_spin_splitting_coefficient_α_eV_Å": 0, "conduction_spin_splitting_meV": 0, "conduction_spin_splitting_coefficient_α_eV_Å": 0}, "structure": {"cell": {"a": 9.185, "b": 6.685, "c": 8.33, "beta": 116.46}, "sites": [["Sn", "2a", 0, 0, 0], ["Sn", "2c", 0, 0, 0.5], ["Sn", "4i", 0.4718, 0, 0.1759], ["O", "4g", 0, 0.3053, 0], ["F", "4i", 0.1038, 0, 0.2609], ["F", "4i", 0.2225, 0, -0.0014], ["F", "4i", 0.2994, 0, 0.6473], ["F", "8j", 0.087, 0.2908, 0.7001]], "relaxed_in": "r²SCAN", "starting_structure": "a measured one from the Crystallography Open Database"}, "ground_state": {"method": "r²SCAN", "program": "dft", "energy_above_hull_meV_per_atom": 0, "magnetic_order": "none"}, "notes_on_the_results": {"notes": ["Without the coupling, neither edge is a threefold level that lies clear of the other bands, so no split-off energy is given."]}, "run_times": {"this_property": ["r²SCAN+SOC single point with band energies (16 atoms, 48 k-points, with a search for the band edges): 5.2 min on 16 vCPUs (AMD EPYC)."]}}